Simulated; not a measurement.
{"formula": "Rh2MnGe", "space_group": "Fm-3m", "property": "an error bar on a formation energy", "method": {"name": "BEEF-vdW's ensemble, starting from the crystal as relaxed in r²SCAN", "program": "VASP 6.6.1", "settings": {"compare": "elements"}, "run_in": "BEEF-vdW", "as_run": ["Energies in BEEF-vdW, by VASP. Each spread is one standard deviation over its ensemble of functionals, with the structures and densities held.", "The crystal was relaxed again in BEEF-vdW, from its ground state's magnetic order, and its volume grew by 3.6%."], "by_quantity": ["formation energy: BEEF-vdW, with its ensemble's spread"], "in_general": "The crystal, its elements and competing phases are relaxed in BEEF-vdW, which has an ensemble of variants (Wellendorff et al., 2012). All variants are GGAs with the same dispersion, so their spread misses shared errors. Of our 124 nonmagnetic compounds, 65% had a measured enthalpy within one spread. BEEF-vdW's formation enthalpies averaged 0.18 eV per atom too shallow for insulators, 0.12 for carbides, nitrides and borides, and about right for intermetallics. VASP gives the energies, their parts, forces and stresses, and ASE makes the ensemble's members from the parts. Our own scripts step the structures to their minima, take differences between phases, and work out the members' spread and shares."}, "notes": ["Energies in BEEF-vdW, by VASP. Each spread is one standard deviation over its ensemble of functionals, with the structures and densities held.", "It wasn't set against any competing phase.", "All the ensemble's functionals are GGAs, so its spread leaves out what a U or exact exchange would do to d or f electrons with moments. Our 124 test compounds had no moments."], "structure": {"cell": {"a": 6.036}, "sites": [["Rh", "8c", 0.25, 0.25, 0.25], ["Mn", "4a", 0, 0, 0], ["Ge", "4b", 0.5, 0.5, 0.5]], "relaxed_in": "r²SCAN", "starting_structure": "a calculated one from the Materials Project"}, "values": {"formation_energy_in_BEEF-vdW_in_eV_per_atom": -0.471, "spread_of_the_formation_energy_over_BEEF-vdW's_ensemble_in_eV_per_atom": 0.145}, "notes_on_the_results": {"notes": ["The crystal was relaxed again in BEEF-vdW, from its ground state's magnetic order, and its volume grew by 3.6%.", "Formation energy: −0.471 eV per atom, with a spread of 0.145, from fcc Rh (space group Fm-3m), α-Mn (space group I-43m, taken as ferrimagnetic, unlike the real metal) and Ge (space group Fd-3m)."], "on_the_method": {"uncertainty_of_the_calculation": {"formation energy": "0.14 eV per atom"}}}, "run_times": {"this_calculation": ["VASP, BEEF-vdW single point (4 atoms, 5×5×5 k-mesh, spin-polarised, light settings): 59 s on 16 vCPUs (Intel Xeon).", "The learned potential PET-OMat, finite-difference Hessian to precondition DFT's relaxation, 2 runs (4 atoms): 8 s each on 4 vCPUs (Intel Xeon).", "VASP, BEEF-vdW relaxation, 2 runs (4 atoms, spin-polarised, 3 steps): 75 s (7×7×7 k-mesh) and 4.6 min (2,000 k-points) on 16 vCPUs.", "VASP, BEEF-vdW single point with its error ensemble, 3 runs: from 20 s (2 atoms, 13×13×13 k-mesh) to 82 s (4 atoms, 2,000 k-points, spin-polarised) on 16 vCPUs (AMD EPYC), summing to 2.2 min.", "VASP, BEEF-vdW single point with its error ensemble (29 atoms, 6×6×6 k-mesh, spin-polarised): 30 min on 32 vCPUs (AMD EPYC).", "Together these used 18 vCPU-hours."]}}